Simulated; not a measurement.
{"formula": "Ba2AuAs", "space_group": "Fm-3m", "property": "dielectric response", "method": {"name": "r²SCAN perturbation theory for the field, and r²SCAN+rVV10 finite displacements for the vibrations, at 0 K", "program": "dft"}, "notes": ["In our tests on crystals that have gaps under 1.5 eV and no Pb or Bi, the electronic permittivity was up to 40% off.", "The indices and the reflectance, at normal incidence, hold well below the gap and above the vibrations, and the polarisability is by Clausius and Mossotti's relation.", "The listed frequencies are harmonic, at Γ and transverse, with each degenerate set given once. Stability away from Γ wasn't calculated.", "The values leave out spin–orbit coupling."], "caution": "Some of these results are doubtful; see the notes after them.", "structure": {"cell": {"a": 7.918}, "sites": [["Ba", "8c", 0.25, 0.25, 0.25], ["Au", "4a", 0, 0, 0], ["As", "4b", 0.5, 0.5, 0.5]], "relaxed_in": "r²SCAN+rVV10", "starting_structure": "a calculated one from the Open Quantum Materials Database"}, "values": {"static_permittivity": 29.7, "electronic_permittivity": 15.7, "ionic_permittivity": 14.0, "refractive_index": 3.96, "principal_refractive_indices": [3.956, 3.956, 3.956], "birefringence": 0.0, "reflectance_below_the_gap": 0.356, "electronic_polarisability_Å3_per_formula_unit": 24.6, "static_permittivity_tensor": [[29.7, 0, 0], [0, 29.7, 0], [0, 0, 29.7]], "electronic_permittivity_tensor": [[15.7, 0, 0], [0, 15.7, 0], [0, 0, 15.7]], "born_charges_e": [{"site": "Ba", "mean": 2.75}, {"site": "Au", "mean": -0.79}, {"site": "As", "mean": -4.71}], "infrared_active_frequencies_cm-1": [60, 108], "permittivity_that_each_adds": [0.23, 13.8], "other_optical_frequencies_cm-1": [90], "highest_polar_longitudinal_frequency_cm-1": 148}, "ground_state": {"method": "r²SCAN+rVV10", "program": "dft", "energy_above_hull_meV_per_atom": 16, "magnetic_order": "none"}, "notes_on_the_results": {"notes": ["The least direct gap is only 1.08 eV in r²SCAN+rVV10, whose gaps are usually too narrow, so the electronic permittivity and the figures that grow with it may be too large. In our tests r²SCAN's ε∞ was 7% above measurement in GaAs, but 29% in Cu₂O, whose band edge has d states.", "Of the 14.0 that the ions add to the mean permittivity, 13.8 comes from the vibration at 108 cm⁻¹ (kinetic energy 77% As and 23% Ba). The lowest vibration that adds 0.1 or more is at 60 cm⁻¹ (64% Au and 26% Ba), and adds 0.23. The polar vibrations' mean frequency, weighted by what each adds and taken over inverse squares, is 106 cm⁻¹.", "The lowest optical vibration's kinetic energy is 64% Au and 26% Ba, and the highest one's 77% As and 23% Ba.", "The structure's symmetry forbids piezoelectricity.", "The remaining notes are on the crystal's structure and ground state.", "At its size, the gap in r²SCAN+rVV10 is typically 20 to 40% too narrow, by our tests, and can be under half the real one."], "on_the_method": {"known_error": "In our tests against measurements, in r²SCAN, electronic permittivities over 5, in transition metals' compounds, were typically 16% too high (12 crystals), and static ones from 20 to 40 were 16% off (20, mostly measured at room temperature)."}}, "run_times": {"this_property": ["r²SCAN+rVV10 finite-difference Γ-point phonons with their ground state (4 atoms, 6×6×6 k-mesh): 29 s on 4 vCPUs (AMD EPYC).", "r²SCAN DFPT permittivity and Born charges with their ground state (4 atoms, 6×6×6 k-mesh, 8×8×8 k-mesh for the density and further k-points of its own for the field's response): 41 s on 4 vCPUs (AMD EPYC).", "Together these used 4.7 vCPU-minutes."]}}